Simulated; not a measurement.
{"formula": "K3ErSi3O8(OH)2", "space_group": "Pnma", "property": "effective masses", "method": {"name": "r²SCAN without spin–orbit coupling or phonons, as the bare bands' conductivity masses, averaged over each edge's carriers at 300 K", "program": "Our DFT code and BoltzTraP2 26.3.1"}, "notes": ["A carrier's mass is the harmonic mean over directions.", "The distance to the next band is the least at one k-point, among the states within 0.1 eV of the edge.", "Real 4f levels, which are left out, can lie within the gap, and then take the place of a band edge.", "Values are capped at 50 mₑ. A heavier mass is only rough, and the interpolation's noise can make it far too light.", "The remaining notes are on the crystal's structure and ground state.", "Er is calculated as trivalent, with its 4f electrons held in the core, so their moment and levels are left out. Its PAW file is pslibrary's, regenerated with an added f projector that was set by agreement with VASP.", "The gap in r²SCAN is usually too narrow, but the 4f levels that are left out, above all Pr's and Tb's, can really lie inside a wide gap, and make the real one narrower still."], "caution": "Some of these results are doubtful; see the notes after them.", "structure": {"cell": {"a": 13.141, "b": 13.466, "c": 5.846}, "sites": [["K", "4c", 0.1273, 0.25, 0.0815], ["K", "8d", 0.1379, 0.0151, 0.4135], ["Er", "4c", 0.4596, 0.25, 0.9135], ["H", "8d", 0.0713, 0.0619, 0.8859], ["Si", "4c", 0.2474, 0.25, 0.5853], ["Si", "8d", 0.0986, 0.6035, 0.9126], ["O", "4c", 0.1261, 0.25, 0.5756], ["O", "4c", 0.2962, 0.25, 0.8351], ["O", "8d", 0.0313, 0.6307, 0.1354], ["O", "8d", 0.0429, 0.6305, 0.6765], ["O", "8d", 0.1305, 0.0166, 0.9133], ["O", "8d", 0.2128, 0.6532, 0.9336]], "relaxed_in": "r²SCAN", "starting_structure": "a calculated one from the Materials Project"}, "values": {"electron_mass_mₑ": 0.49, "electron_masses_by_direction_mₑ": {"along b": 0.46, "along c": 0.5, "along a": 0.5}, "electron_density_of_states_mass_mₑ": 0.48, "effective_density_of_conduction_states_at_300_K_per_cm3": 8.5e+18, "conduction_bottom_at": "Γ", "distance_to_the_next_conduction_band_eV": 0.8, "hole_mass_mₑ": 12, "hole_masses_by_direction_mₑ": {"along c": 4.7, "along b": "over 50", "along a": "over 50"}, "hole_density_of_states_mass_mₑ": 14, "effective_density_of_valence_states_at_300_K_per_cm3": 1.3e+21, "valence_top_at": "Γ", "distance_to_the_next_valence_band_eV": 0.0}, "ground_state": {"method": "r²SCAN", "program": "our DFT code", "energy_above_hull_meV_per_atom": 0, "magnetic_order_without_4f_moments": "none"}, "notes_on_the_results": {"notes": ["Holes, whose edge lies at Γ: 4.70 mₑ along c, 64 along b and 83 along a, with a harmonic mean of 12.5. Their density-of-states mass, with all bands and valleys, is 13.8 mₑ. At the edge's own wavevector, the next band lies 0.02 eV lower. Among the states within 0.1 eV of the edge, that vertical distance falls to zero."], "on_the_method": {"known_error": "We have no test on bands as narrow as its holes', whose masses depend strongly on the functional, and whose real carriers often hop as small polarons."}}, "run_times": {"this_property": ["Our DFT code, r²SCAN single point with band energies, 6 runs (76 atoms, 8 k-points): from 24 s (bands at 20 k-points) to 4.8 min (bands at 320 k-points) on 16 vCPUs (AMD EPYC), summing to 12 min.", "BoltzTraP2, band interpolation and Boltzmann transport (76 atoms, 22 bands, 340 irreducible k-points): 10 s on 4 vCPUs (AMD EPYC).", "Together these used 3.3 vCPU-hours."]}}